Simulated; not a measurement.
{"formula": "Rb3As2Br6Cl3", "space_group": "P-3m1", "property": "band gap", "method": {"name": "HSE06, without phonons or spin–orbit coupling, but for the values that name the coupling", "program": "dft", "known_error": "In our tests on 150 semiconductors to which it gave 1 to 4 eV, HSE06 missed the measured gap by 0.3 eV on average, and was up to about 1 eV too narrow in ionic ones."}, "notes": ["Coordinates of k are in the reciprocal axes of the conventional cell."], "structure": {"cell": {"a": 7.38, "c": 9.046}, "sites": [["Rb", "1a", 0, 0, 0], ["Rb", "2d", "1/3", "2/3", 0.3087], ["As", "2d", "1/3", "2/3", 0.8184], ["Br", "6i", 0.1696, 0.8304, 0.6696], ["Cl", "3e", 0.5, 0, 0]], "relaxed_in": "r²SCAN+rVV10", "starting_structure": "a calculated one, made by putting other elements into a structure from the Materials Project or the Crystallography Open Database and relaxing it with the learned potential PET-OMat"}, "values": {"band_gap_eV": 2.61, "gap_type": "direct", "valence_top_at": "Γ", "conduction_bottom_at": "Γ", "least_direct_gap_eV": 2.61, "band_gap_with_spin_orbit_eV": 2.58}, "ground_state": {"method": "r²SCAN+rVV10", "program": "dft", "energy_above_hull_meV_per_atom": 2, "band_gap_eV": 2.13, "magnetic_order": "none"}, "notes_on_the_results": {"notes": ["The valence bands are as high at a point near k = (0.09, 0.06, 0), to within 0.01 eV.", "The gap with spin–orbit coupling is HSE06's, less the 0.03 eV that the coupling takes from the gap in r²SCAN on this structure."]}, "run_times": {"this_property": ["HSE06 single point with band energies (14 atoms, 18 k-points, bands at 4 k-points): 16 s on 16 vCPUs (AMD EPYC).", "r²SCAN single point, 2 runs (14 atoms): 11 s (18 k-points) and 17 s (100 k-points) on 4 vCPUs (Intel Xeon).", "r²SCAN single point with band energies, 4 runs (14 atoms, 18 k-points): from 16 s to 17 s (both of those: bands at 15 k-points) on 4 vCPUs (Intel Xeon), summing to 67 s.", "r²SCAN+SOC single point with band energies (14 atoms, 18 k-points, with a search for the band edges over many further k-points): 7 s on 16 vCPUs (AMD EPYC).", "Together these used 12 vCPU-minutes.", "Of these, the runs added for a study of the band edges with spin–orbit coupling (methods run: r²SCAN, r²SCAN+SOC) used 8.2 vCPU-minutes.", "A calculation may also rest on runs that weren't added for it."]}}